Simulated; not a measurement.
{"material": "amorphous Nb₅₇Bi₃₃Ti₁₀ oxide", "family": "optical oxide films and glasses", "design": {"base": "Nb", "second": "Ti", "second_percent": 10, "third": "Bi", "third_percent": 33, "fourth": null, "fourth_percent": 0}, "nominal_atomic_percent": {"Bi": 10.58, "Nb": 18.27, "O": 67.95, "Ti": 3.21}, "method": "One cell of this glass, which learned potentials quenched from the melt and DFT then relaxed. One cell's values scatter about the glass's. Springs kept the hot anions from pairing. So fast a quench leaves more disorder than a real glass has, and the composition may really crystallise or unmix. VASP then calculated the cells in r²SCAN+rVV10 at one k-point, without spin. A cell counts as relaxed if no force is over 0.15 eV/Å. A learned potential proposes how the ions follow a strain or a field, and directions in which it slides are pinned. That can leave one cell's modulus a fifth too high. The moduli are Voigt's averages, an upper bound. Neighbours are counted within 1.32 times the cation's usual distance to its three nearest anions, and their means are over the cations. The mean bond length averages each kind of bond's median. The formation energy is from the elements' crystals and molecules, whose runs had their own cutoff and k-meshes, with no correction. The electrons' responses are plain r²SCAN's. ε∞ and the Born charges are from our DFT code, by perturbation theory on a 3×3×3 mesh, and the ions' part of κ from its r²SCAN+rVV10 forces at one k-point. For the charges and the ions' part, our DFT code first relaxed each cell's atoms and volume again, in r²SCAN+rVV10. ε∞, the other values and any relaxed structure shown are of the cells as VASP had relaxed them. The spectrum is VASP's, of independent electrons on a 2×2×2 mesh, with the empty bands raised by HSE06's shift. Tauc's line is fitted where α is 30,000 to 200,000 per cm, and no gap is given where it ends well below the cells' lowest transitions. The index is at 633 nm, from our DFT code's ε∞, with that spectrum's dispersion.", "check_against_measurements": {"summary": "Against measurements on dense films and bulk glasses of oxides and oxynitrides, this method's mean error, and its root-mean-square error in a change, were: density 1% low and 5% (45 cases); Young's modulus 18% low and 21% (29 cases); index 1% high and 3% (34 cases); dielectric constant κ 3% low and 37% (76 cases); Tauc gap 13% low and 23% (31 cases, and 1 with no value). Over amorphous materials of all sorts, they were 1% high and 2% for 50 bond lengths, and 1% high and 13% for 53 coordination numbers. No formation energy or thermal conductivity was compared. Those cases had ε∞, the Born charges and the forces from VASP, so the index and κ with our DFT code's haven't been compared with measurements.", "properties": {"density": {"bar": "met", "least_change_taken_as_resolved": "12%"}, "Young's modulus": {"bar": "missed, with an error in a change of 21% (23% among films), against a bar of 11% and 64% for predicting no change", "least_change_taken_as_resolved": "26%"}, "refractive index": {"bar": "missed, with an error in a change of 4.1% among films, against a bar of 3.5% and 19% for predicting no change", "least_change_taken_as_resolved": "7%"}, "dielectric constant κ": {"bar": "missed, with an error in a change of 37% (45% among films), against a bar of 15% and 90% for predicting no change", "least_change_taken_as_resolved": "57%"}, "Tauc gap": {"bar": "missed, with an error in a change of 23%, against a bar of 9% and 39% for predicting no change", "least_change_taken_as_resolved": "26%"}, "mean bond length": {"bar": "missed, with an error in a change of 2.7% among films, against a bar of 2% and 22% for predicting no change", "least_change_taken_as_resolved": "4%"}, "mean coordination number": {"bar": "missed, with an error in a change of 13% (15% among films), against a bar of 10% and 69% for predicting no change", "least_change_taken_as_resolved": "17%"}}}, "atoms_in_the_cell": {"Bi": 11, "Nb": 19, "O": 70, "Ti": 3}, "density_g_per_cm3": 5.855, "youngs_modulus_gpa": 75.16, "mean_coordination": 5.909, "mean_bond_length_angstrom": 2.109, "formation_energy_ev_per_atom": -2.519, "static_dielectric_constant": 28.558, "refractive_index": 2.289, "tauc_gap_ev": 3.643, "bulk_modulus_gpa": 51.497, "shear_modulus_gpa": 29.903, "electronic_dielectric_constant": 4.938, "hse06_gap_between_levels_at_gamma_ev": 3.906, "failures": [], "structure_from_the_learned_potential": {"cubic_cell_side_angstrom": 11.68, "positions_angstrom": {"Bi": [[7.622, 7.195, 9.328], [10.425, 10.1, 2.52], [3.582, 2.627, 6.381], [3.907, 3.067, 0.639], [6.932, 8.696, 3.301], [9.164, 6.303, 4.778], [5.259, 4.322, 9.067], [9.828, 11.083, 10.641], [4.213, 9.395, 10.396], [1.213, 8.357, 5.091], [9.457, 2.225, 4.733]], "Nb": [[5.697, 6.023, 6.143], [1.344, 2.696, 3.155], [10.065, 1.75, 0.959], [7.693, 9.824, 6.884], [5.95, 0.464, 5.063], [10.677, 7.246, 11.524], [8.741, 5.204, 1.676], [2.418, 6.074, 11.103], [10.556, 5.21, 8.681], [0.712, 11.577, 5.454], [10.989, 8.793, 8.057], [1.721, 11.188, 9.011], [4.497, 9.098, 6.826], [6.524, 0.922, 11.133], [1.717, 3.223, 9.348], [0.618, 4.439, 5.877], [7.547, 1.701, 7.779], [0.551, 6.345, 2.634], [5.38, 6.31, 0.711]], "O": [[3.539, 2.837, 8.799], [7.011, 3.273, 8.502], [8.86, 5.224, 9.213], [9.031, 4.578, 3.433], [11.635, 10.653, 9.097], [4.13, 4.99, 11.18], [0.027, 8.06, 3.165], [9.271, 1.042, 2.632], [4.39, 1.187, 4.649], [5.895, 1.622, 6.738], [9.196, 3.479, 0.924], [10.504, 8.465, 10.043], [5.892, 7.846, 1.551], [10.644, 5.868, 1.625], [1.568, 1.294, 4.593], [1.57, 1.26, 9.572], [9.044, 2.294, 6.926], [4.723, 4.418, 6.878], [11.428, 9.626, 6.357], [5.676, 10.445, 6.109], [0.044, 5.768, 4.379], [1.06, 10.314, 4.152], [8.434, 7.052, 2.929], [7.817, 11.65, 6.477], [1.514, 6.014, 6.624], [2.671, 7.511, 9.956], [10.804, 11.375, 0.859], [6.448, 8.995, 8.128], [8.275, 0.529, 0.387], [1.486, 3.299, 7.165], [7.27, 1.446, 4.054], [8.965, 6.507, 11.644], [3.679, 10.014, 8.397], [10.674, 4.661, 6.749], [1.752, 11.571, 7.101], [8.226, 8.814, 5.45], [2.821, 2.085, 2.323], [11.519, 3.62, 9.144], [1.18, 8.316, 8.084], [7.268, 5.526, 5.366], [6.211, 10.963, 3.49], [2.472, 3.9, 4.68], [10.484, 8.704, 0.952], [6.453, 6.121, 7.961], [6.893, 5.192, 1.296], [11.524, 6.095, 10.052], [1.917, 3.789, 11.157], [3.934, 7.254, 7.483], [3.151, 9.324, 5.672], [6.1, 1.041, 1.366], [7.676, 0.705, 9.446], [2.301, 5.233, 9.135], [4.338, 4.763, 2.005], [11.658, 2.2, 1.905], [8.226, 10.147, 2.262], [0.983, 6.742, 0.58], [4.565, 5.692, 4.604], [10.394, 1.467, 10.822], [5.361, 11.257, 10.725], [2.438, 10.451, 10.6], [6.06, 6.719, 10.683], [9.169, 9.666, 8.045], [3.562, 7.073, 0.593], [1.535, 4.512, 2.446], [10.392, 7.074, 7.708], [5.654, 7.869, 5.741], [2.392, 6.796, 3.295], [10.659, 0.48, 5.248], [11.558, 3.192, 4.586], [5.727, 2.549, 10.801]], "Ti": [[7.432, 0.312, 2.427], [2.299, 6.831, 8.105], [3.29, 5.208, 3.476]]}}, "structure_relaxed_by_dft": {"cubic_cell_side_angstrom": 11.475, "positions_angstrom": {"Bi": [[7.25, 7.307, 9.292], [10.469, 9.755, 2.449], [3.669, 2.55, 6.221], [5.149, 3.102, 1.594], [6.749, 8.417, 3.256], [9.104, 6.512, 4.761], [5.121, 4.177, 9.085], [9.482, 10.794, 10.292], [3.677, 9.1, 10.585], [1.288, 8.022, 4.944], [9.426, 2.281, 4.588]], "Nb": [[5.396, 6.119, 6.13], [1.649, 2.712, 2.819], [10.092, 1.647, 0.827], [7.233, 9.46, 6.673], [5.95, 0.464, 4.917], [10.679, 7.061, 10.985], [8.446, 4.947, 1.781], [2.422, 5.485, 11.027], [10.515, 5.231, 8.06], [0.935, 11.345, 5.111], [10.644, 8.826, 7.604], [1.471, 10.858, 8.795], [4.162, 9.149, 6.918], [6.338, 0.754, 11.02], [1.698, 3.05, 9.097], [0.763, 4.274, 5.608], [7.456, 1.663, 7.685], [0.369, 6.327, 2.395], [5.164, 6.357, 0.789]], "O": [[3.585, 2.648, 8.613], [6.98, 3.206, 8.521], [8.887, 5.496, 8.724], [8.008, 3.98, 3.204], [11.074, 10.631, 8.651], [4.079, 4.595, 11.463], [10.863, 7.618, 3.729], [9.363, 0.909, 2.533], [4.654, 1.488, 4.246], [5.942, 1.718, 6.542], [9.221, 3.305, 0.877], [10.184, 8.464, 9.897], [5.823, 7.983, 1.326], [10.369, 5.241, 2.517], [1.839, 1.208, 4.139], [1.472, 1.163, 9.336], [8.973, 2.108, 6.801], [4.678, 4.388, 6.771], [11.136, 9.613, 6.048], [5.347, 10.552, 6.245], [0.893, 5.736, 4.408], [1.027, 9.953, 3.808], [8.243, 6.756, 2.744], [7.685, 11.232, 6.394], [1.068, 5.757, 7.022], [2.401, 7.267, 10.037], [10.658, 10.925, 0.634], [6.15, 8.986, 8.263], [8.115, 0.391, 0.42], [1.606, 3.141, 6.928], [7.485, 1.219, 4.043], [9.193, 6.186, 0.022], [3.416, 9.978, 8.516], [10.419, 4.436, 6.207], [1.662, 11.437, 6.885], [8.189, 8.495, 5.246], [3.156, 2.343, 1.864], [11.357, 3.669, 8.758], [1.066, 8.503, 8.053], [6.783, 5.815, 5.051], [6.19, 10.619, 3.533], [2.677, 3.833, 4.485], [11.098, 7.959, 1.234], [6.275, 6.15, 7.846], [6.711, 5.06, 0.929], [0.077, 6.253, 9.399], [1.67, 3.626, 10.869], [3.579, 7.33, 7.461], [2.96, 9.485, 5.635], [6.1, 0.978, 1.561], [7.366, 0.583, 9.324], [2.589, 5.05, 9.083], [4.557, 5.335, 2.549], [0.31, 2.08, 1.63], [8.183, 9.782, 2.265], [0.715, 5.984, 0.425], [3.796, 6.344, 4.991], [10.176, 1.38, 10.474], [5.149, 10.902, 10.831], [1.823, 10.142, 10.503], [5.486, 6.713, 10.408], [8.699, 9.16, 7.868], [3.336, 6.862, 0.717], [1.707, 4.662, 2.269], [10.289, 7.083, 7.007], [5.656, 8.132, 5.946], [2.102, 7.22, 2.991], [10.739, 0.555, 4.978], [0.115, 3.162, 4.203], [5.572, 2.458, 10.916]], "Ti": [[7.578, 0.141, 2.385], [1.974, 6.815, 8.256], [3.059, 5.561, 3.546]]}}, "run_times": ["r²SCAN response to a field in our DFT code, 8 runs (97 to 103 atoms): 33 to 40 s each on one H100.", "r²SCAN+rVV10 relaxation in our DFT code, 4 runs (97 to 103 atoms): 60 to 231 s each on 8 vCPUs (AMD EPYC, Intel Xeon).", "r²SCAN+rVV10 force constants in our DFT code, along moves proposed by the learned potential PET-MAD-S 1.6, 4 runs (97 to 103 atoms): 187 to 1,474 s each on 8 vCPUs (AMD EPYC, Intel Xeon)."]}